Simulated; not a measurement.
{"formula": "HfGe", "space_group": "Fm-3m", "property": "plasma frequency and Fermi velocity", "method": {"name": "r²SCAN", "program": "The DFT code and BoltzTraP2 26.3.1", "known_error": "In our tests on 28 metals, its plasma frequencies missed the measured ones by 13% in the median and were mostly too high, most of all in the magnets Fe and FeSn, at 1.7 and 2.6 times the measured."}, "notes": ["BoltzTraP2 interpolated the bands from 413 irreducible k-points. The sums over the Fermi surface are at 300 K, without spin–orbit coupling. The plasma frequency is Drude's, unscreened. All electrons are taken to have one mean free path λ, which isn't calculated. Correlations that make electrons heavier are left out."], "values": {"plasma_frequency_eV": 3.29, "rms_fermi_velocity_1e5_m_per_s": 6.2, "resistivity_times_mean_free_path_1e-16_ohm_m2": 29.7}, "structure": {"cell": {"a": 5.417}, "sites": [["Hf", "4a", 0, 0, 0], ["Ge", "4b", 0.5, 0.5, 0.5]], "relaxed_in": "r²SCAN", "starting_structure": "a calculated one from the Open Quantum Materials Database"}, "ground_state": {"method": "r²SCAN", "program": "dft", "energy_above_hull_meV_per_atom": 6, "magnetic_order": "none"}, "run_times": {"this_property": ["r²SCAN single point with band energies, 5 runs (2 atoms, 10×10×10 k-mesh): from 3 s (bands at 72 k-points) to 6 s (bands at 320 k-points) on 4 vCPUs (AMD EPYC), summing to 22 s.", "BoltzTraP2, band interpolation and Boltzmann transport, 3 runs (2 atoms, 4 bands): from 6 s (72 irreducible k-points) to 10 s (413 irreducible k-points) on 4 vCPUs (AMD EPYC), summing to 24 s.", "Together these used 3.1 vCPU-minutes."]}}